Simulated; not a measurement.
{"what": "The least recoil energy that knocks Mo off a surface, as in sputtering and in the ion step of plasma atomic layer etching", "surface": "a monolayer of MoS₂, then modified (added H: 4 in the cell, or 2.9 per nm²)", "kick": "It's given to the Mo atom, along the outward normal.", "series": "Other records change the material, its ending, the modifier, its coverage, the kicked atoms or the angle.", "method": "Born–Oppenheimer molecular dynamics in plane-wave PAW DFT, with r²SCAN in VASP, a cutoff of 400 eV and no dipole correction. It has Γ alone, Gaussian smearing of 0.08 eV, whose free energy it follows, and the PAW files H, Mo and S.", "search": "The kicked atoms are given one common velocity, and the rest start still, at 0 K. Velocity Verlet moves them on VASP's forces, with no thermostat and a time step that keeps each move under about 0.1 Å. As bonds stretch, the electrons are solved again from spin-polarised starts, and a lower state is taken. A trial near the threshold then goes back to about where that state became the lower. The energy that it still gains is added to the outward motion of the kicked atoms and their ligands. A trial ends once the leading atom has turned back, or has come clear, with whatever it carries, by 2.5 Å more than the covalent radii's sum and at least 4 Å, or by 0.8 Å less once it's over the whole slab and pulled by under 0.2 eV/Å. One that does neither in 1.6 ps or 700 steps, or that nears the slab's next image, counts as not leaving. One that is clear counts as leaving if it has energy to spare. That is its kinetic energy along the normal, less the binding that remains and the numerical drift of the total energy, of which a hot molecule, or one with atoms that weren't kicked, is charged only its rise's share. The binding comes from the slab and the fragment calculated apart, each neutral and as it stands. Kicks are tried until one that takes it off and one that doesn't lie within 6%. That assumes that a stronger kick never does less, which can fail where the atom runs into others or can take them with it. Where that seemed likely, a weaker kick was tried too.", "limits": "This is one site and one direction, and counts only the first flight. What leaves is taken to be neutral, and the electrons stay in their lowest state that was found. Their total spin is free to change, which a real flight may be too quick for, and would then cost more. There are no vibrations, which would spread the threshold, and no spin–orbit coupling, which would lower it for a heavy open-shell atom. It isn't the ion energy at which sputtering begins, since an ion passes on only part of its energy, and that has to be turned outwards.", "check_against_measurements": "Three thresholds in r²SCAN were checked against electron-beam damage. A threshold's largest part is the energy to free an atom, which was checked by 24 elements' cohesive energies, without zero-point or spin–orbit terms. In r²SCAN those are a mean of 0.36 eV (6%) off, and the differences between elements 0.51 eV (25%), of which 94% have the right sign. The three thresholds meet the marks that were set beforehand, and those differences miss theirs, of 20%. Neither check has a surface of this sort, so it's unchecked.", "slab": "Mo₁₆H₄S₃₂, over 140 Å². The sheet has the bulk crystal's lattice, and hangs free. The modified layer is the lowest, in r²SCAN+rVV10 in our DFT code, of those that learned potentials proposed after 11,529 trial structures. A plasma leaves a layer that is less ordered, and often thicker. Its lattice is r²SCAN+rVV10's, from our DFT code. Its free atoms were relaxed in r²SCAN in VASP, to a largest force of 0.03 eV/Å.", "threshold_in_r²SCAN": {"eV": 17.6, "between_eV": [17.16, 18.1], "found": "as the middle of those two kicks, to within 2.7%", "the_Mo_leaves_just_above_it_as": "Mo", "ratio_to_the_frozen_removal_energy": 1.56}, "the_kicked_atoms": {"about": "In r²SCAN, before the kick. Bonds are judged by distance, up to 1.25 times the covalent radii's sum, but none is counted between a compound's cations, and only one for an H on a non-metal. Bader's charges scatter by about 0.1 e between like atoms.", "kicked_mass_Da": 96.0, "depth_of_the_Mo_under_the_highest_atom_Å": 2.78, "bonds_to_the_rest_Å": {"Mo–S": [2.4, 2.4, 2.4, 2.42, 2.42, 2.46], "Mo–H": [2.06]}, "in_the_way": "Going straight, a kicked Mo would pass 1.87 Å from S 41. They're 2.46 Å apart at rest, and their covalent radii sum to 2.59. So it probably has to squeeze past, and the threshold may not be a measure of its bonds alone.", "Bader_charges_e": {"the_kicked_Mo": 1.2, "mean_of_the_atoms_that_hold_it": {"H": -0.25, "S": -0.56}}, "the_slab's_gap_on_these_k_points_eV": 0.37}, "frozen_removal_energy": {"about": "The energy to take the kicked atoms far away with every atom frozen, theirs and the slab's, as single points on the r²SCAN structure. The slab and the free atoms are each neutral, and each the lowest that a few starting spins led to. The other methods start from r²SCAN's electronic states, and only rVV10 has long-range dispersion. Nothing relaxes, so it's more than a desorption energy.", "eV": {"r²SCAN": 11.3, "r²SCAN+rVV10": 11.63, "PBEsol": 12.91, "RPBE": 10.82, "HSE06": 11.29}, "the_methods": "agree that it costs energy", "spread_eV": 2.1, "spread_%_of_r²SCAN's": 18.6, "moments_in_r²SCAN_μB": {"free Mo": 6, "the slab that is left": 0.01}}, "trials_in_r²SCAN": [{"kick_eV": 14.59, "outcome": "the Mo turned back", "after_fs": 258, "steps_calculated": 167, "highest_rise_Å": 4.57, "gained_by_changes_of_spin_state_eV": 0.04, "drift_of_the_total_energy_%_of_the_kick": 0.0}, {"kick_eV": 16.12, "outcome": "the Mo turned back", "after_fs": 375, "steps_calculated": 176, "highest_rise_Å": 5.28, "gained_by_changes_of_spin_state_eV": 0.02, "drift_of_the_total_energy_%_of_the_kick": -0.3}, {"kick_eV": 17.16, "outcome": "the Mo turned back", "after_fs": 410, "steps_calculated": 195, "highest_rise_Å": 5.49, "gained_by_changes_of_spin_state_eV": 0.07, "drift_of_the_total_energy_%_of_the_kick": -0.3}, {"kick_eV": 18.1, "outcome": "Mo leaves", "after_fs": 282, "steps_calculated": 138, "highest_rise_Å": 5.89, "kinetic_energy_along_the_normal_eV": 0.18, "binding_that_remains_eV": 0.15, "spare_eV": 0.07, "gained_by_changes_of_spin_state_eV": 0.02, "drift_of_the_total_energy_%_of_the_kick": -0.2}, {"kick_eV": 19.1, "outcome": "Mo leaves", "after_fs": 293, "steps_calculated": 175, "highest_rise_Å": 6.35, "kinetic_energy_along_the_normal_eV": 0.36, "binding_that_remains_eV": 0.08, "spare_eV": 0.39, "gained_by_changes_of_spin_state_eV": 0.02, "drift_of_the_total_energy_%_of_the_kick": -0.5}, {"kick_eV": 20.15, "outcome": "MoS leaves", "after_fs": 313, "steps_calculated": 169, "highest_rise_Å": 6.68, "kinetic_energy_along_the_normal_eV": 0.74, "binding_that_remains_eV": 0.14, "spare_eV": 0.66, "gained_by_changes_of_spin_state_eV": 0.03, "drift_of_the_total_energy_%_of_the_kick": -0.6}], "the_slowest_flight_that_left": {"about": "In r²SCAN, after the kick of 18.1 eV. The rise, the kinetic energy and the pull are along the normal, for the centre of mass of the kicked atoms with any ligands that hung on them, less any that have broken away. Their moment is that within the PAW spheres, which hold only part of it.", "columns": ["fs", "rise_Å", "kinetic_energy_eV", "the_cell's_potential_energy_eV", "pull_back_eV_per_Å", "moment_μB"], "rows": [[8.99, 0.52, 14.79, 3.12, 11.04, 0.0], [19.89, 1.05, 9.1, 5.81, 9.07, 1.2], [32.99, 1.56, 6.73, 5.78, 1.75, 2.44], [46.19, 2.04, 6.14, 8.86, 0.97, 3.04], [61.3, 2.56, 5.67, 10.73, 1.07, 3.38], [75.66, 3.03, 4.95, 10.23, 2.06, 3.14], [92.3, 3.52, 3.59, 9.31, 3.55, 2.46], [115.23, 4.03, 1.66, 13.3, 2.11, 2.14], [142.45, 4.51, 1.39, 14.27, 1.32, 3.82], [178.85, 5.02, 0.65, 13.74, 0.94, 4.44], [227.6, 5.5, 0.37, 12.69, 0.62, 4.5]], "hardest_pull_eV_per_Å": 11.36, "at_a_rise_of_Å": 0.79, "as_Mo_comes_clear": {"angle_from_the_normal_deg": 12, "kinetic_energy_of_its_sideways_motion_eV": 0.01, "kinetic_energy_of_the_slab_eV": 4.37, "largest_move_of_an_atom_of_the_slab_Å": 0.73}}, "least_energy_of_a_particle_that_could_give_the_kick": {"about": "By the kinematics of one elastic head-on collision, from the r²SCAN threshold. They hold only for one direct hit from behind the atom, as by an electron that has crossed a thin foil, and aren't thresholds for a plasma's ions.", "an_ion_eV": {"He": 115.0, "Ne": 30.7, "Ar": 21.2, "Kr": 17.7, "Xe": 18.1}, "an_electron_keV": 513.0}, "tests_of_the_method": {"The frozen removal energy in r²SCAN on a shifted 2×2 mesh": {"eV": 11.14, "difference_eV": -0.16, "difference_%": -1.4}}, "structure": {"about": "In Å, with atoms counted from 0.", "cell": [[12.693, 0.0, 0.0], [-6.346, 10.992, 0.0], [0.0, 0.0, 18.3]], "symbols": ["S", "S", "S", "S", "S", "S", "S", "S", "S", "S", "S", "S", "S", "S", "S", "S", "Mo", "Mo", "Mo", "Mo", "Mo", "Mo", "Mo", "Mo", "Mo", "Mo", "Mo", "Mo", "Mo", "Mo", "Mo", "Mo", "S", "S", "S", "S", "S", "S", "S", "S", "S", "S", "S", "S", "S", "S", "S", "S", "H", "H", "H", "H"], "positions": [[1.61, 0.895, 1.989], [-0.004, 3.701, 1.953], [-1.598, 6.445, 1.996], [-3.188, 9.154, 2.02], [4.767, 0.879, 1.948], [3.208, 3.684, 1.99], [1.588, 6.438, 2.018], [-0.004, 9.184, 2.051], [7.876, 0.905, 2.046], [6.332, 3.615, 2.055], [4.748, 6.412, 2.038], [3.129, 9.171, 2.061], [11.186, 0.858, 1.862], [9.524, 3.751, 1.916], [7.907, 6.393, 2.029], [6.33, 9.144, 2.021], [-0.064, 1.834, 3.515], [-1.596, 4.603, 3.533], [-3.191, 7.318, 3.573], [-4.776, 10.06, 3.568], [3.268, 1.79, 3.574], [1.566, 4.602, 3.556], [-0.021, 7.323, 3.575], [-1.627, 10.094, 3.601], [6.207, 1.74, 3.667], [4.758, 4.581, 3.593], [3.164, 7.327, 3.601], [1.525, 10.084, 3.68], [9.692, 1.904, 3.407], [7.96, 4.561, 3.576], [6.333, 7.322, 3.587], [4.776, 10.122, 3.565], [1.559, 0.91, 5.12], [-0.023, 3.684, 5.106], [-1.609, 6.397, 5.126], [-3.216, 9.143, 5.138], [4.649, 0.867, 5.273], [3.171, 3.68, 5.152], [1.565, 6.404, 5.135], [-0.061, 9.107, 5.167], [7.687, 0.802, 5.514], [6.317, 3.67, 5.174], [4.753, 6.409, 5.15], [3.184, 9.136, 5.184], [11.118, 0.967, 5.151], [9.56, 3.649, 5.123], [7.924, 6.387, 5.134], [6.33, 9.171, 5.127], [7.943, 2.514, 3.802], [1.661, 2.694, 3.557], [9.354, 0.118, 3.865], [6.783, 0.222, 6.36]], "held_atoms": [], "kicked_atoms": [29], "direction_of_the_kick": [0, 0, 1], "moves_of_over_0.2_Å_by_the_end_of_the_trial_at_18.1_eV": {"S 0": [-0.04, -0.03, 0.54], "S 1": [0.12, -0.11, 0.46], "S 2": [0.09, 0.03, 0.34], "S 3": [-0.05, 0.21, 0.4], "S 4": [-0.1, -0.01, 0.55], "S 5": [-0.16, -0.23, 0.44], "S 6": [0.1, 0.11, 0.42], "S 7": [0.08, 0.0, 0.47], "S 8": [-0.04, -0.08, 0.37], "S 9": [-0.18, 0.01, 0.46], "S 10": [0.03, -0.06, 0.48], "S 11": [0.01, -0.09, 0.54], "S 12": [0.08, -0.05, 0.53], "S 13": [0.03, 0.02, 0.34], "S 14": [-0.05, 0.28, 0.4], "S 15": [0.02, 0.25, 0.4], "Mo 16": [0.1, -0.09, 0.57], "Mo 17": [0.04, -0.12, 0.34], "Mo 18": [-0.07, 0.13, 0.3], "Mo 19": [-0.03, 0.13, 0.61], "Mo 20": [-0.2, -0.11, 0.55], "Mo 21": [0.05, 0.07, 0.34], "Mo 22": [0.05, -0.02, 0.43], "Mo 23": [0.04, -0.07, 0.39], "Mo 24": [0.1, 0.09, 0.43], "Mo 25": [-0.07, -0.23, 0.45], "Mo 26": [0.04, -0.06, 0.53], "Mo 27": [0.02, -0.04, 0.53], "Mo 28": [-0.09, 0.02, 0.27], "Mo 29": [-0.1, 0.14, 5.89], "Mo 30": [0.13, 0.24, 0.39], "Mo 31": [-0.04, -0.05, 0.49], "S 32": [-0.06, -0.03, 0.73], "S 33": [0.05, 0.03, 0.4], "S 34": [-0.15, -0.02, 0.19], "S 35": [0.04, -0.04, 0.43], "S 36": [0.04, -0.03, 0.33], "S 37": [-0.07, -0.05, 0.45], "S 38": [-0.02, -0.04, 0.51], "S 39": [-0.01, -0.08, 0.48], "S 40": [-0.04, 0.07, 0.41], "S 41": [0.1, -0.1, 0.34], "S 42": [0.27, -0.1, 0.23], "S 43": [0.0, -0.07, 0.58], "S 44": [-0.14, 0.07, 0.35], "S 46": [0.03, 0.07, 0.39], "S 47": [-0.03, 0.06, 0.55], "H 48": [0.07, 0.18, 0.35], "H 49": [-0.11, 0.04, 0.66], "H 50": [0.03, -0.08, 0.47], "H 51": [-0.07, 0.43, 0.53]}}, "run_times": ["r²SCAN relaxation in VASP (52 atoms): 870 s on 16 vCPUs (AMD EPYC).", "single point in VASP (r²SCAN), 7 runs (50 to 52 atoms): 181 to 764 s each on 16 vCPUs (AMD EPYC, Intel Xeon).", "single points of a free atom or molecule in VASP, in several spin states (r²SCAN), 2 runs (1 to 2 atoms): 259 to 260 s each on 16 vCPUs (AMD EPYC).", "a leg of a r²SCAN trajectory in VASP, 25 runs (52 atoms): 2,191 to 4,924 s each on 16 vCPUs (AMD EPYC, Intel Xeon).", "single points in VASP (r²SCAN, r²SCAN+rVV10, PBEsol, RPBE), 2 runs (51 to 52 atoms): 230 to 271 s each on 16 vCPUs (AMD EPYC).", "single points of a free atom or molecule in VASP, in several spin states (r²SCAN, r²SCAN+rVV10, PBEsol, RPBE) (1 atoms): 277 s on 16 vCPUs (AMD EPYC).", "r²SCAN single point in VASP, with Bader's charges by critic2 (52 atoms): 114 s on 16 vCPUs (AMD EPYC).", "single points in VASP (r²SCAN, HSE06), 2 runs (51 to 52 atoms): 325 to 558 s each on 16 vCPUs (AMD EPYC, Intel Xeon).", "single points of a free atom or molecule in VASP, in several spin states (r²SCAN, HSE06) (1 atoms): 234 s on 16 vCPUs (AMD EPYC)."]}